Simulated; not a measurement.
{"formula": "Tl2Pb2Se3", "space_group": "C2/m", "property": "band gap", "method": {"name": "HSE06, without phonons or spin–orbit coupling, but for the values that name the coupling", "program": "dft", "known_error": "In our tests on 56 compounds of Tl, Pb or Bi, HSE06 without spin–orbit coupling missed the measured gap by 0.5 eV on average, and was usually too wide."}, "notes": ["The change that spin–orbit coupling makes to the gap is from HSE06 made self-consistent with it.", "In our tests on 16 gaps under 4 eV, HSE06 with the coupling was 0.2 eV narrower than measured on average, and it can be 1 eV narrower in an ionic crystal.", "Coordinates of k are in the reciprocal axes of the conventional cell.", "The remaining notes are on the crystal's structure and ground state.", "The ground state's two gaps alone don't show whether spin–orbit coupling has inverted the bands."], "caution": "Some of these results are doubtful; see the notes after them.", "structure": {"cell": {"a": 14.459, "b": 4.318, "c": 6.818, "beta": 93.45}, "sites": [["Tl", "4i", 0.109, 0, 0.4049], ["Pb", "4i", 0.3685, 0, 0.1351], ["Se", "2a", 0, 0, 0], ["Se", "4i", 0.2746, 0, 0.7646]], "relaxed_in": "r²SCAN+rVV10", "starting_structure": "a calculated one from the Alexandria database"}, "values": {"band_gap_eV": 0.65, "gap_type": "indirect", "valence_top_at": "zone-boundary point k = (1, 0, 0)", "conduction_bottom_at": "zone-boundary point k = (0.5, 0.5, −0.5)", "least_direct_gap_eV": 1.2, "least_direct_gap_at": "zone-boundary point k = (1, 0, 0)", "band_gap_with_spin_orbit_eV": 0.46, "least_direct_gap_with_spin_orbit_eV": 0.77}, "ground_state": {"method": "r²SCAN+rVV10", "program": "dft", "energy_above_hull_meV_per_atom": 32, "band_gap_eV": 0.49, "band_gap_with_spin_orbit_eV": 0.32, "magnetic_order": "none"}, "notes_on_the_results": {"notes": ["In so narrow a gap the coupling may have inverted the bands, which this calculation doesn't check."]}, "run_times": {"this_property": ["HSE06 single point with band energies, 3 runs (7 atoms, bands at 9 k-points): from 10 s (50 k-points) to 15 s (80 k-points) on 16 vCPUs (AMD EPYC), summing to 37 s.", "HSE06+SOC single point with band energies (7 atoms, 50 k-points, bands at 2 k-points): 3.2 min on 16 vCPUs (Intel Xeon).", "Together these used 61 vCPU-minutes."]}}